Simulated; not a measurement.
{"title": "Selective deposition: Co(CO)₃(NO) [tricarbonyl(nitrosyl)cobalt] on a layer of the inhibitor aniline on bare Cu(111)", "layer": {"each_molecule_binds_by": "aniline → C₆H₆N* + ½ H₂", "molecules_in_the_full_cell": 8, "molecules_per_nm2": 5.4, "note": "The layer is taken as given here, whether or not it would form and last at a process's temperature."}, "notation": "A star marks what is bound to the surface, and an inhibitor's group is written as its formula in square brackets.", "series": [{"series": "Selective deposition: Co(CO)₃(NO) [tricarbonyl(nitrosyl)cobalt] on a layer of aniline on each surface", "what_changes": "the surface"}, {"series": "Selective deposition: each precursor on a layer of aniline on bare Cu(111)", "what_changes": "the precursor"}, {"series": "Selective deposition: Co(CO)₃(NO) [tricarbonyl(nitrosyl)cobalt] on a layer of each inhibitor on bare Cu(111)", "what_changes": "the inhibitor"}], "method": {"slab": "The slab was cut from the bulk crystal, with 4 atomic layers. The lowest 2 are held at the bulk's places. Its pattern was then repeated in a wider cell. Learned potentials proposed the layer's packing. For this record DFT relaxed all but the 54 held atoms of the slab's 212 (Cu₁₀₈C₄₈H₄₈N₈), in a periodic cell of 13.08 by 13.08 Å at 120° (1.48 nm²) that is 30 Å high. Those atoms and that height are the full layer's.", "dft": "Plane-wave PAW DFT, with a cutoff of 540 eV (around which the plane waves fade out), a 2×2 mesh of k-points shifted from Γ by 0.5 and 0.5 of a step, Gaussian smearing of 0.2 eV and a dipole correction. Each gas is one molecule in a box, at the same cutoff. Structures were converged on r²SCAN+rVV10's own forces, to 0.05 eV/Å, or at worst 0.1, unless a doubt says otherwise, by our optimiser, in which a learned potential only chooses the next point. Each energy is then a single point with a search for lower electronic states, magnetic ones included. The values in optB88-vdW and rev-vdW-DF2 are such single points on r²SCAN+rVV10's structures, and not those methods' own minima or saddles.", "search": "The structures were proposed by the potential PET-MAD (PET-MAD-S 1.6, learned from r²SCAN without spin), with D3(BJ) added. For binding, the whole precursor was dropped on the layer from up to 26 starts, and the lowest were briefly annealed with the layer. A reaction's own start counts as bound too, unless the potential's way in to it has a hump that would hinder it. A lower start behind such a hump is noted, or listed as a reaction if it binds by over 1.8 eV. Each search's energies count from the lowest, in DFT, of a few forms of the layer alone, among them any lower one that it had itself made. These reactions were searched, unless a note says otherwise: the sort that is fastest on the clean face and up to two others, at the roomiest places that the layer leaves, and the likeliest of a few sorts of attack on the inhibitor. For each, the precursor was lowered into the layer from up to 26 starts, held with its bonds half made, and annealed. The lowest structures were climbed to saddles, or scanned along those bonds. Where the top was low, the precursor was also drawn back out by stages, to look for a higher point on its way in. DFT then converged the best path's top and its products, but didn't follow the path between them. A saddle has a negative curvature in DFT along the reacting bonds, and may have soft unstable motions besides. Where none was reached, the top is a structure that springs held, without the springs' energy, which can lie above or below the true saddle. Where the way in has a top too, the values are for the one whose free energy at 500 K is estimated to be higher, and each rate takes whichever is higher by its own method and temperature. On one way in or more, any CO or NO that lay side-on on its own metal, clear of the surface, was straightened and relaxed again. A second learned potential also annealed some of the best structures, and its structure is used where DFT found that clearly lower. A lower pose or path, or another reaction altogether, may exist.", "states": "All of these are r²SCAN+rVV10's, unless a key names another method. An atom's number is its place in the cell, and a bonded neighbour is any atom within about 1.3 times the sum of the covalent radii, which at a saddle can be a mere contact. Energies count from the surface before the step, with any arriving gas far away. The dipole is the whole cell's, and is positive where its positive end is on top. The room above a site is the mean distance to the inhibitors' nearest heavy atom from points 1.5, 3 and 4.5 Å above it, each counted up to 6 Å. Positions are those of the precursor and the atoms that hold it, with the vacuum along +z.", "rates": "Rates are by transition-state theory, from each named method's energies on r²SCAN+rVV10's structures, with a value for each temperature. The spread is the range of the methods' logarithms. rev-vdW-DF2 and optB88-vdW are close kin, so their agreement shows little. Gases are ideal, with their translation, rigid rotation, symmetry number and spin. Vibrations from the clean face are r²SCAN+rVV10's harmonic ones for the same sort of state without the inhibitor, so they leave out any entropy that crowding takes. Estimated vibrations come from a rule of ours, which turns a gas's rigid motions into soft vibrations and is fitted to calculated ones, so their prefactors are only typical ones. On 919 calculated states, most of them outside that fit, it misses the free energy's thermal part by 12% on average (about 13-fold in a rate at 280 °C), and by far more with bulky ligands, so it's shifted to match a like calculated state where there is one. Every site is taken to cover 0.2 nm², to match the calculated one, to ignore its neighbours and to trap each molecule that strikes it while it's empty. Desorption follows from that by detailed balance. “At once” marks a constant over kT/h, about 10¹³ s⁻¹, where this theory fails and no spread is given. A reaction's rate is how fast an unreacted site is converted for good, if that were its only reaction. A product can fall back until its by-product leaves, or until a further step uses it up, which is assumed to take a second. Only the time that a site spends unreacted is counted, so a rate can exceed that step's. The rate includes the wait for a molecule, so it can't exceed the collisions, and methods that all reach that limit may still differ on the barrier. Tunnelling, other conformers and a weakly bound molecule's free gliding are left out, so the spread isn't the whole error. These are single steps on an ideal face, and not rates of growth. An unbonded top on the way in has a loose molecule's estimate, plus 0.14 eV at 500 K, which is the mean excess of six such tops' own vibrations on oxides."}, "known_errors": ["This method's transition states missed our check against measurements: r²SCAN+rVV10 put 18 of 19, mostly of small molecules on silicon and metals, lower against the gas than experiments do, and was off by 0.38 eV on average (76% of their mean size, or 3.7 decades in a rate at 250 °C), and rev-vdW-DF2 by 0.30 eV (59%). A second check judged r²SCAN+rVV10's mean errors by pass marks that we fixed beforehand. Its measurements are mostly of small molecules, and its desorptions mostly of weakly bound ones, near 200 K. The 55 free-energy barriers to desorption from metals were 22% off, mostly too high, which passes, but is no better than guessing one value for all (rev-vdW-DF2 was 30% off, mostly too low, and misses). Without Au and Ag r²SCAN+rVV10's error is 32%, which would miss. The 31 on bare oxides and graphite were 18% off, which passes (rev-vdW-DF2 was 29% off, and misses). The 20 prefactors of desorption were 1.5 decades off, mostly too high, which only just passes, but is no better than guessing one value for all. The 16 free-energy barriers to a first reaction on metals were 26% off, mostly too low, which misses (rev-vdW-DF2 was 26% off, mostly too low, and misses). The 14 free-energy barriers to a layer's decomposition on metals were 51% off, mostly too high, which misses, and is no better than guessing one value for all (rev-vdW-DF2 was 50% off, and misses). The worst was four times too high, in a perfect layer that left its fragments no free site, and 3 more layers gave no value. The 10 chances that a precursor reacts at a collision were 4.2 decades off, too high in 8, which misses, and is no better than guessing one value for all (rev-vdW-DF2 was 4.0 decades off, too high in 8, and misses). About half of those references are our estimates from the dose that saturates a face, whereas the calculation is for its best site. The 12 chances that H₂ or CH₄ reacts at a collision with a metal were 1.6 decades off, too high in 12, which passes (rev-vdW-DF2 was 1.0 decades off, too high in 10, and passes). The 43 full layers' densities were 27% off, which misses. On metals the outcome was right for 42 of 43 molecules that react on heating, and 18 of 27 that leave whole, which misses. Another 5 of its slowest cases hadn't ended. No rate was checked for a precursor of Mo, Ru or Hf, on a native oxide, or for any precursor on a layer.", "The layer is one packing in a small periodic cell, on an ideal slab, and a missing molecule repeats in every cell. A real layer has a range of gaps, and boundaries and dirt, and can spread aside to make room. A co-reactant can also change it, as by hydrolysing a silane's remaining ligands. So these numbers don't say whether a real film grows. No barrier in a layer has been checked against a measurement.", "Forty cases on layers were searched again, from another seed and with twice the effort. In r²SCAN+rVV10, 76 bound states moved by 0.06 eV on average (5% of the binding), and three were lower by 0.2 to 0.9 eV. 126 reactions' tops moved by 0.15 eV (13% of their mean distance from the gas's level): 12 were lower by 0.2 to 1.3 eV, and 14 higher by 0.2 to 1.0. So the fastest rate at 250 °C moved over a hundredfold on 17 of 75 faces. Both searches share their potentials and their rules for sites, and can miss the same path.", "Outside the rates, energies are electronic ones, extrapolated to no smearing, with no zero-point, thermal or entropy terms and no spin–orbit coupling. They hold for this slab and coverage, and the slab's size wasn't varied for this case.", "These are calculated steps on ideal slabs, and no forecast of whether or where a film grows, even where the methods agree. A rule that we built on such steps called 22 of 50 published cases of selective deposition rightly (44%), where always saying “no selectivity” gets 25."], "on_the_full_layer": {"the_layer_alone": {"room_above_the_roomiest_site_Å": 1.9, "work_function_eV": 3.88, "dipole_e_Å": 0.87}, "binding": {"value": {"quantity": "adsorption energy of the whole precursor, which is negative where it binds", "eV": {"r²SCAN+rVV10": -0.29, "optB88-vdW": -0.39, "rev-vdW-DF2": -0.25}, "agreement": "The slab's 3 methods with dispersion agree on the sign, and span 0.14 eV, or 48% of r²SCAN+rVV10's value."}, "held_by": "no bond or hydrogen bond, going by distances", "shortest_distances_Å": {"its O to an inhibitor's H": 2.66}, "height_of_its_Co_above_the_undisturbed_layer's_highest_heavy_atom_Å": 4.0, "bader_charge_of_the_bound_molecule_e": -0.01}, "reactions": [{"sort": "scission of its Co–CO bond", "equation": "Co(CO)₃(NO) → Co(CO)₂(NO)* + CO*"}, {"sort": "scission of its Co–NO bond", "equation": "Co(CO)₃(NO) → Co(CO)₃* + NO*"}], "not_searched": ["No attack on the inhibitor was searched, since none of the usual sorts suits it and this precursor.", "The clean face's reaction Co(CO)₃(NO) → O* + C₃CoNO₃* wasn't searched here."], "rates": {"celsius": [150, 250, 350], "gas_pressure_Pa": 10, "log10_collisions_with_a_site_per_second": [4.3, 4.2, 4.2], "the_whole_molecule": {"vibrations": "estimated", "entropy_of_adsorption_J_per_mol_K_at_250_C_and_1_bar": -167, "desorption": {"log10_rate_constant_per_second": {"r²SCAN+rVV10": ["at once", "at once", "at once"], "rev-vdW-DF2": ["at once", "at once", "at once"], "optB88-vdW": ["at once", "at once", "at once"]}}, "log10_share_of_sites_taken_if_it_did_not_react": {"r²SCAN+rVV10": [-10.4, -10.8, -11.1], "rev-vdW-DF2": [-10.8, -11.2, -11.4], "optB88-vdW": [-9.2, -9.9, -10.3], "spread": [1.6, 1.3, 1.1]}}, "reactions": [{"equation": "Co(CO)₃(NO) → Co(CO)₂(NO)* + CO*"}, {"equation": "Co(CO)₃(NO) → Co(CO)₃* + NO*"}]}}, "on_the_layer_with_one_molecule_missing": {"the_layer_alone": {"room_above_the_roomiest_site_Å": 2.7, "work_function_eV": 3.91, "dipole_e_Å": 0.85}, "binding": {"value": {"quantity": "adsorption energy of the whole precursor, which is negative where it binds", "eV": {"r²SCAN+rVV10": -0.26, "optB88-vdW": -0.39, "rev-vdW-DF2": -0.24}, "agreement": "The slab's 3 methods with dispersion agree on the sign, and span 0.15 eV, or 58% of r²SCAN+rVV10's value."}, "held_by": "no bond or hydrogen bond, going by distances", "shortest_distances_Å": {"its C to an inhibitor's H": 2.73}, "height_of_its_Co_above_the_undisturbed_layer's_highest_heavy_atom_Å": 3.8, "bader_charge_of_the_bound_molecule_e": -0.01}, "reactions": [{"sort": "scission of its Co–CO bond", "equation": "Co(CO)₃(NO) → Co(CO)₂(NO)* + CO*"}, {"sort": "scission of its Co–NO bond", "equation": "Co(CO)₃(NO) → Co(CO)₃* + NO*"}], "not_searched": ["No attack on the inhibitor was searched, since none of the usual sorts suits it and this precursor.", "The clean face's reaction Co(CO)₃(NO) → O* + C₃CoNO₃* wasn't searched here."], "rates": {"celsius": [150, 250, 350], "gas_pressure_Pa": 10, "log10_collisions_with_a_site_per_second": [4.3, 4.2, 4.2], "the_whole_molecule": {"vibrations": "estimated", "entropy_of_adsorption_J_per_mol_K_at_250_C_and_1_bar": -167, "desorption": {"log10_rate_constant_per_second": {"r²SCAN+rVV10": ["at once", "at once", "at once"], "rev-vdW-DF2": ["at once", "at once", "at once"], "optB88-vdW": ["at once", "at once", "at once"]}}, "log10_share_of_sites_taken_if_it_did_not_react": {"r²SCAN+rVV10": [-10.7, -11.1, -11.3], "rev-vdW-DF2": [-10.9, -11.3, -11.5], "optB88-vdW": [-9.1, -9.8, -10.3], "spread": [1.8, 1.5, 1.2]}}, "reactions": [{"equation": "Co(CO)₃(NO) → Co(CO)₂(NO)* + CO*"}, {"equation": "Co(CO)₃(NO) → Co(CO)₃* + NO*"}]}}, "run_times": ["annealing of the layer with the learned potential PET-MAD and D3(BJ), 2 runs (199 to 212 atoms): 478 to 1,169 s each on 16 vCPUs (AMD EPYC, Intel Xeon).", "search for the precursor's poses on the layer with the learned potential PET-MAD and D3(BJ), 2 runs (208 to 221 atoms): 1,378 to 1,465 s each on 16 vCPUs (AMD EPYC).", "search for the precursor's reaction in the layer with the learned potential PET-MAD and D3(BJ), 5 runs (208 to 221 atoms): 1,913 to 11,971 s each on 16 vCPUs (AMD EPYC, Intel Xeon).", "r²SCAN+rVV10 relaxation of a molecule in the DFT code, with the learned potential PET-MAD choosing the steps (9 atoms): 257 s on 8 vCPUs (Intel Xeon).", "r²SCAN+rVV10 single point of a molecule in the DFT code, with a search for lower electronic states (9 atoms): 54 s on 8 vCPUs (AMD EPYC).", "r²SCAN+rVV10 relaxation, with the learned potential PET-MAD choosing the steps, 14 runs (199 to 221 atoms): 140 to 3,239 s each on 16 vCPUs (AMD EPYC, Intel Xeon).", "anneals by molecular dynamics, and relaxations with a learned potential, and not DFT, 8 runs (208 to 221 atoms): 163 to 235 s each on one shared H100.", "r²SCAN+rVV10 single point, with a search for lower electronic states, 7 runs (199 to 221 atoms): 2,029 to 9,351 s each on 16 vCPUs (AMD EPYC, Intel Xeon).", "r²SCAN+rVV10 search for a saddle in the DFT code, with the learned potential PET-MAD choosing the steps, 4 runs (208 to 221 atoms): 838 to 5,588 s each on 16 vCPUs (Intel Xeon).", "a run of the DFT code that needed more memory, 17 runs (208 to 221 atoms): 1,544 to 6,317 s each on 16 vCPUs (AMD EPYC, Intel Xeon).", "r²SCAN+rVV10 single point, with a search for lower electronic states, 8 runs (208 to 221 atoms): 1,151 to 1,886 s each on 32 vCPUs (AMD EPYC, Intel Xeon).", "r²SCAN+rVV10 relaxation, with the learned potential PET-MAD choosing the steps (221 atoms): 2,301 s on 32 vCPUs (Intel Xeon).", "r²SCAN+rVV10 held relaxation, with the learned potential PET-MAD choosing the steps, 3 runs (208 to 221 atoms): 1,279 to 3,872 s each on 16 vCPUs (AMD EPYC, Intel Xeon).", "rev-vdW-DF2 single point, with a search for lower electronic states, 6 runs (199 to 221 atoms): 1,050 to 1,930 s each on 16 vCPUs (AMD EPYC, Intel Xeon).", "optB88-vdW single point, with a search for lower electronic states, 8 runs (199 to 221 atoms): 1,103 to 3,814 s each on 16 vCPUs (AMD EPYC, Intel Xeon).", "rev-vdW-DF2 single point of a molecule in the DFT code, with a search for lower electronic states (9 atoms): 37 s on 8 vCPUs (AMD EPYC).", "optB88-vdW single point of a molecule in the DFT code, with a search for lower electronic states (9 atoms): 37 s on 8 vCPUs (AMD EPYC).", "optB88-vdW single point, with a search for lower electronic states, 5 runs (208 to 221 atoms): 465 to 921 s each on 32 vCPUs (AMD EPYC, Intel Xeon).", "rev-vdW-DF2 single point, with a search for lower electronic states, 7 runs (208 to 221 atoms): 521 to 1,107 s each on 32 vCPUs (AMD EPYC, Intel Xeon)."]}